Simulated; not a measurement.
{"formula": "La3FeAlS7", "space_group": "P6_3", "property": "relaxed structure and formation energy", "method": {"name": "r²SCAN", "program": "dft", "known_error": "On compounds other than oxides and halides in our tests, it missed measured formation enthalpies by 0.06 eV per atom and volumes by 1.6% on average. Its competing phases and elements may have used one too. Put on one zero, their energies agreed within 0.13 meV per atom in nine of ten, but about one magnetic run in fifty ended in another state."}, "notes": ["A learned potential took the relaxation's first steps, and DFT finished it. No distortion of lower symmetry was looked for, except any that an order of spins or orbitals brings, so the crystal may be unstable against one.", "The hull is built from a list of measured and predicted phases of these elements, in the same method. Most of those were relaxed by a learned potential and then loosely by DFT, which in a few left the potential's cell as it was.", "In our tests the cohesive energies of 22 transition metals missed by 0.4 eV per atom on average, and a compound carries its elements' errors in proportion.", "A label such as S1 counts that element's sites, in the structure's order.", "Our list of phases has no other structure of this formula, so none was compared.", "r²SCAN can choose the wrong magnetic order, or give one to a crystal that really has none."], "caution": "Some of these results are doubtful; see the notes after them.", "structure": {"cell": {"a": 10.193, "c": 6.088}, "sites": [["La", "6c", 0.1406, 0.3738, 0], ["Fe", "2a", 0, 0, 0.2927], ["Al", "2b", "1/3", "2/3", 0.4209], ["S", "2b", "1/3", "2/3", 0.7849], ["S", "6c", 0.0871, 0.2284, 0.5481], ["S", "6c", 0.1014, 0.5815, 0.2764]], "relaxed_in": "r²SCAN", "before_relaxation": {"source": "a calculated one from the Materials Project", "space_group": "P6_3", "cell": {"a": 10.226, "c": 5.995}, "sites": [["La", "6c", 0.1422, 0.3756, 0], ["Fe", "2a", 0, 0, 0.2776], ["Al", "2b", "1/3", "2/3", 0.4196], ["S", "2b", "1/3", "2/3", 0.7894], ["S", "6c", 0.089, 0.2321, 0.5414], ["S", "6c", 0.0998, 0.5805, 0.2753]]}}, "values": {"formation_energy_eV_per_atom": -1.963, "energy_above_hull_meV_per_atom": 0, "cohesive_energy_eV_per_atom": 5.36, "band_gap_eV": 0.78, "gap_is_direct": false, "least_direct_gap_eV": 0.93, "density_g_per_cm3": 4.39, "volume_Å3_per_atom": 22.82, "magnetic_order": "antiferromagnetic", "kind_of_order_is_decided_in_this_method": false, "net_moment_μB_per_formula_unit": 0.0, "dimensions_of_bonding": 3, "is_polar": true, "nearest_neighbours_Å": {"Al–S": 2.22, "Fe–S": 2.52, "La–S": 2.88}, "neighbours": {"La": "8 S (7 at 2.88 to 3.04 and 1 at 3.58 Å) and 1 Fe at 3.56 Å [1 more S at 4.28 Å]", "Fe": "6 S (3 at 2.52 and 3 at 2.56 Å) [FeS₆ octahedron]", "Al": "4 S (1 at 2.22 and 3 at 2.25 Å) [AlS₄ tetrahedron, angles 106 to 113°]", "S1": "1 Al at 2.22 Å and 3 La at 2.94 Å", "S2": "2 Fe at 2.52 and 2.56 Å (74° apart) and 4 La (3 at 2.91 to 3.04 and 1 at 3.58 Å)", "S3": "1 Al at 2.25 Å and 3 La (1 at 2.88, 1 at 2.98 and 1 at 3.04 Å)"}, "shortest_distances_of_other_pairs_Å": {"Fe–Fe": 3.04, "La–Al": 3.67}, "lowest_mixture_of_other_formulas": [{"formula": "La9Al5S21", "space_group": "R3", "share_of_atoms": 0.583, "formation_energy_eV_per_atom": -2.112, "structure_is_from": "the Materials Project"}, {"formula": "La2S3", "space_group": "Pnma", "share_of_atoms": 0.25, "formation_energy_eV_per_atom": -2.517, "structure_is_from": "the Materials Project"}, {"formula": "FeS", "space_group": "P4/nmm", "share_of_atoms": 0.167, "formation_energy_eV_per_atom": -0.55, "structure_is_from": "the Materials Project"}], "energy_above_that_mixture_meV_per_atom": -10}, "notes_on_the_results": {"notes": ["Through its 8 S, La shares faces with 2 La and 2 Fe, edges with 4 La and 1 Al, and corners with 6 La, 2 Fe and 2 Al. Through its 6 S, Fe shares faces with 6 La and 2 Fe, and corners with 6 La. Through its 4 S, Al shares edges with 3 La, and corners with 6 La.", "The formation energy is relative to double hcp La, ferromagnetic bcc Fe, fcc Al and orthorhombic S₈.", "The relaxed crystal is itself among the listed phases, one from the Materials Project, and the Materials Project or the COD lists a sample in its space group.", "The magnetic order is undecided, since the states that were compared may fill their orbitals differently.", "A distortion to a lower symmetry strains the crystal by up to 0.6% and shifts atoms by up to 0.04 Å, which is averaged out in the structure that is given. Before that averaging, Fe has 6 S at 2.50 to 2.57 Å.", "The band gap is indirect, from M to L. The least direct gap lies at M.", "Without a U, the gap in r²SCAN of a compound with moments on an open d shell can be several times too narrow."]}, "run_times": {"relaxation_and_ground_state": ["The learned potential PET-OMat, first guess at the structure, which DFT may not use (24 atoms): 7 s on 4 vCPUs (AMD EPYC).", "r²SCAN single point (24 atoms, 36 k-points, spin-polarised): 70 s on 4 vCPUs (AMD EPYC).", "r²SCAN single point, 9 runs (spin-polarised): from 24 s (24 atoms, 45 k-points, light settings) to 2.3 min (48 atoms, 56 k-points, light settings) on 16 vCPUs (AMD EPYC), summing to 9.3 min.", "r²SCAN single point, 2 runs (48 atoms, spin-polarised): 13 min (40 k-points) and 14 min (56 k-points, light settings) on 32 vCPUs (AMD EPYC).", "r²SCAN relaxation, 5 runs (spin-polarised): from 6.0 min (24 atoms, 112 k-points, 9 steps) to 50 min (48 atoms, 24 k-points, 10 steps) on 16 vCPUs (AMD EPYC), summing to 1.9 h.", "r²SCAN single point, 10 runs: from 10 s (24 atoms, 112 k-points, light settings) to 3.2 min (48 atoms, 64 k-points, spin-polarised, light settings) on 16 vCPUs (AMD EPYC), summing to 14 min.", "r²SCAN relaxation (48 atoms, 24 k-points, spin-polarised, 6 steps): 1.9 min on 16 vCPUs (AMD EPYC).", "r²SCAN single point, with its SCF unconverged, 2 runs (48 atoms, spin-polarised): 11 min (56 k-points, light settings) and 17 min (40 k-points) on 16 vCPUs (AMD EPYC).", "r²SCAN single point with band energies, 2 runs (24 atoms, 80 k-points, spin-polarised): 1.7 min (bands at 37 k-points) and 3.7 min (bands at 155 k-points) on 16 vCPUs (AMD EPYC).", "Together these used 60 vCPU-hours."]}}